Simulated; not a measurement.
{"material": "bilayer Pt₂TlSe₃", "family": "bilayers of layered halides, oxides and other crystals", "design": {"layer": "Pt2TlSe3"}, "joint": "bilayer Pt₂TlSe₃", "method": "Two layers in vacuum, at 0 K, with their atoms and lattice relaxed in r²SCAN+rVV10 (PAW, 500 eV, and 700 eV for the lattice). They are also pressed up to 1.2 Å closer and relaxed again, and the lower minimum is kept. Stiffnesses are those between the layers' centres of mass, with each plane of atoms free to move as a whole, and that for shear is the mean of two directions. The parted layers keep the joint's lattice. Where a crystal has two unlike gaps that alternate, only one is calculated. Band gaps are found on a k-mesh, where any spin–orbit shift is r²SCAN's, and any shift to HSE06 is interpolated from a mesh that may be coarser. Energies and forces have no spin–orbit coupling or dipole correction. No other stacking, magnetic order or charge-density wave is sought.", "check_against_measurements": {"summary": "The gap was compared with those of 43 bulk crystals (Crystallography Open Database), 36 of them with halogens outermost. On the 40 that gave a value it was 0.02 Å too wide on average, and 0.11 Å off in a change between two of them, against 1.0 Å for predicting none. Only three had gaps under 2 Å, which came out about 0.16 Å too narrow, and without them the error is 0.09 Å against 0.46. All but one had at most 8 atoms in a layer's cell, as only half of the list does. The comparison leaves out hydroxides, which are unchecked, and five layers with pnictogens outermost that had been compared earlier, one of which was 1.1 Å wider than its bulk crystal. The stiffnesses were compared with 13 crystals' each, nearly all from a bulk crystal's elastic constants or vibrations, which needn't be a bilayer's. A change in the shear stiffness was off by a factor of 2.3, against 2.7 for predicting none, and one in the normal stiffness by a factor of 2.6, which is no better than predicting none. Without that same pnictogen the factors are 1.5 and 1.9. The work of separation is unchecked.", "properties": {"gap between the layers": {"bar": "met", "least_change_taken_as_resolved": "0.35 Å"}}, "failed": {"normal stiffness": "an error in a change of 0.96 in the logarithm, against a bar of 0.25 and 0.88 for predicting no change"}}, "start": "The layers began as they lie in a library's structure of the crystal, in space group 164, which a learned potential had relaxed. Their gap began at 1.86 Å. Once relaxed, they were pressed 0.8 Å closer and relaxed again, which led to the same energy, within 0.002 J/m².", "spins": "The calculation has no spin polarisation.", "k_mesh": [9, 9], "values": {"normal_stiffness_GPa_per_nm": 68.1, "breathing_mode_per_cm": 25.3, "breathing_mode_share_of_rigid_motion": 0.97, "shear_stiffness_GPa_per_nm": 36.1, "shear_modes_per_cm": [18.6, 18.6], "gap_between_outermost_nuclei_angstrom": 1.732, "nearest_atoms": "Tl–Se", "nearest_distance_angstrom": 3.27, "work_of_separation_J_per_m2": 0.471, "rigid_pull_angstrom_and_J_per_m2": [[-0.36, 0.0784], [-0.18, 0.0164], [0.0, 0.0], [0.18, 0.0115], [0.36, 0.0389], [0.54, 0.0746], [0.72, 0.1135], [0.9, 0.1526], [1.08, 0.1898]], "one_layer_as_it_lies_in_the_joint": {"method": "HSE06 plus r²SCAN's spin–orbit shift", "band_gap_eV": 1.92}, "bilayer": {"method": "HSE06 plus r²SCAN's spin–orbit shift", "band_gap_eV": 1.57}}, "structure_before_relaxing": {"lattice_angstrom": [[7.5579, 0.0, 0.0], [-3.779, 6.5453, 0.0], [0.0, 0.0, 25.92]], "symbols": ["Tl", "Pt", "Pt", "Pt", "Se", "Se", "Se", "Se", "Tl", "Se", "Se", "Pt", "Tl", "Pt", "Pt", "Pt", "Se", "Se", "Se", "Se", "Tl", "Se", "Se", "Pt"], "positions_angstrom": [[3.779, 2.182, 12.031], [-1.889, 3.273, 9.939], [1.889, 3.273, 9.939], [3.779, 0.0, 9.939], [5.63, 1.113, 8.696], [3.779, 4.319, 8.696], [0.0, 2.226, 11.181], [-1.851, 5.432, 11.181], [0.0, 4.364, 7.846], [1.928, 1.113, 8.696], [1.851, 5.432, 11.181], [0.0, 0.0, 9.939], [3.779, 2.182, 18.074], [-1.889, 3.273, 15.981], [1.889, 3.273, 15.981], [3.779, 0.0, 15.981], [5.63, 1.113, 14.739], [3.779, 4.319, 14.739], [0.0, 2.226, 17.224], [-1.851, 5.432, 17.224], [0.0, 4.364, 13.889], [1.928, 1.113, 14.739], [1.851, 5.432, 17.224], [0.0, 0.0, 15.981]], "layer": [0, 0, 0, 0, 0, 0, 0, 0, 0, 0, 0, 0, 1, 1, 1, 1, 1, 1, 1, 1, 1, 1, 1, 1]}, "structure": {"lattice_angstrom": [[7.3918, 0.0, 0.0], [-3.6959, 6.4015, 0.0], [0.0, 0.0, 25.92]], "symbols": ["Tl", "Pt", "Pt", "Pt", "Se", "Se", "Se", "Se", "Tl", "Se", "Se", "Pt", "Tl", "Pt", "Pt", "Pt", "Se", "Se", "Se", "Se", "Tl", "Se", "Se", "Pt"], "positions_angstrom": [[3.696, 2.134, 12.094], [-1.852, 3.198, 10.065], [1.852, 3.198, 10.065], [3.696, 0.005, 10.065], [5.51, 1.087, 8.772], [3.696, 4.228, 8.772], [0.0, 2.157, 11.326], [-1.828, 5.323, 11.326], [0.0, 4.268, 8.006], [1.882, 1.087, 8.772], [1.828, 5.323, 11.326], [0.0, 0.0, 10.047], [3.696, 2.134, 17.914], [-1.844, 3.203, 15.855], [1.844, 3.203, 15.855], [3.696, -0.005, 15.855], [5.524, 1.078, 14.594], [3.696, 4.245, 14.594], [0.0, 2.173, 17.148], [-1.814, 5.315, 17.148], [0.0, 4.268, 13.826], [1.868, 1.078, 14.594], [1.814, 5.315, 17.148], [0.0, 0.0, 15.873]], "layer": [0, 0, 0, 0, 0, 0, 0, 0, 0, 0, 0, 0, 1, 1, 1, 1, 1, 1, 1, 1, 1, 1, 1, 1]}, "run_times": ["r²SCAN+rVV10 relaxation of the lattice in the DFT code, 2 runs (24 atoms): 147 to 189 s each on 16 vCPUs (AMD EPYC).", "r²SCAN+rVV10 relaxation, 3 runs (12 to 24 atoms): 17 to 65 s each on 16 vCPUs (AMD EPYC).", "r²SCAN+rVV10 single points, 10 runs (24 atoms): 63 to 1,672 s each on 16 vCPUs (AMD EPYC, Intel Xeon).", "r²SCAN+rVV10 band edges, 4 runs (12 to 24 atoms): 12 to 34 s each on 16 vCPUs (AMD EPYC, Intel Xeon).", "r²SCAN spin–orbit band edges (12 atoms): 177 s on 16 vCPUs (AMD EPYC).", "HSE06 band edges, 2 runs (12 to 24 atoms): 103 to 366 s each on 16 vCPUs (AMD EPYC).", "r²SCAN spin–orbit band edges (24 atoms): 197 s on 60 vCPUs (Intel Xeon)."]}